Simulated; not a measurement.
{"material": "amorphous SiO₂/largely crystalline HfO₂ with an oxide layer of 50% Nb and 50% Tl", "family": "dipole layers between amorphous silica and largely crystalline hafnia", "design": {"dopant": "Nb", "codopant": "Tl", "share": 50}, "added_cations_1e14_per_cm2": {"Nb": 3.63, "Tl": 3.63}, "method": "Learned potentials made this structure. NEP89 quenched the two films, and PET-MAD relaxed them, and then, with every mass set to 25 u, melted the middle of the stack at 5000 K, held it at 3200 K for 4.5 ps, cooled it to 1400 K in 9 ps and then to 100 K, and relaxed it. r²SCAN at 500 eV (PAW, Γ point, dipole correction) then relaxed it for up to 12 steps, towards 0.12 eV/Å. Atoms tagged 0 stayed where the potentials put them, and those tagged 2 moved as one body. The undoped stacks' and crystalline oxides' values were calculated beforehand in the DFT code, with the same PAW files. A threshold shift is the vacuum step of a blank, which is the same stack with a layer of HfO₂, less this stack's.", "check_against_measurements": "This method missed its check: for six elements, differences between mean shifts were 0.32 V off, where 0.25 was allowed and predicting no change gives 0.44. That supports a large change's direction, and not its size. The other quantities are unchecked. No measured shift was compared for Nb. No measured shift was compared for Tl.", "limits": "There is no silicon channel, gate metal or fixed charge, and the layer was put at the interface by hand. The potentials have no explicit long-range electrostatics. PET-MAD's energies favour large dipoles more than r²SCAN's do, so it probably exaggerates differences between layers. The slab's free faces can set its gap. The melt's height is fixed by an assumed volume for each oxide, which the added thickness mostly repeats.", "note": "This is one small glass. Its step scatters from glass to glass by 0.6 to 1.2 V, depending on the layer, so only the mean of many is a prediction. A state's shares are as the DFT code divides it among the atoms, and another division would give other shares.", "zero_of_the_shifts": "The blank only adds HfO₂ to HfO₂, which should shift nothing, yet its vacuum step lies 0.26 ± 0.05 V from that of the stack with no layer, for an unknown cause. So the zero of these shifts is unsure by about that much, and those from the blank were mostly more negative than the measured ones.", "threshold_shift_of_all_cells_V": {"mean": -0.577, "standard_error": 0.077, "cells": 125, "mean_from_the_stack_with_no_layer": -0.313}, "r2SCAN": {"vacuum_step_hafnia_less_silica_eV": -1.012, "slab_gap_eV": 3.27, "highest_filled_state_shares": {"Si": 0.03, "O": 0.62, "Hf": 0.0, "Tl": 0.35, "Nb": 0.0}, "lowest_empty_state_shares": {"Si": 0.01, "O": 0.31, "Hf": 0.02, "Tl": 0.0, "Nb": 0.65}, "threshold_shift_V": -0.829, "largest_force_left_eV_per_angstrom": 0.076, "dopants": {"Nb": {"effective_coordination_number": 5.14, "oxygen_bond_angstrom": 1.946, "share_of_its_oxygens_on_Si": 0.24, "share_of_its_oxygens_on_Hf": 0.71}, "Tl": {"effective_coordination_number": 4.12, "oxygen_bond_angstrom": 2.712, "share_of_its_oxygens_on_Si": 0.9, "share_of_its_oxygens_on_Hf": 0.1}}, "Si_O_Si_bridges": 44, "oxygens_on_one_Si": 9, "O_O_bonds": 0}, "structure_from_the_learned_potentials": {"cell_angstrom": [10.5, 10.5, 29.0], "elements": "Si O O O O Si Si O O O Si O Si O O Si Si O Si Si O O O O O O O Si O O Si O O O O O O O Si O Si Si O O Si O Si O O O O Si O O O O Si O O O Si O O Si O O Si O O Si Si Si O O O O Hf O O Hf Hf O O O O O Hf O O O O O Hf O O O Hf O O O O O O Hf O O Hf Hf Hf O O O O O Hf O O Hf Hf Hf O O Hf O O Hf O O O O Hf Hf O O Hf O Hf O Hf Hf O Hf Hf O O O Tl O Nb Tl Tl O O O Nb Nb O O O O Nb O Tl O", "tags": "11111010010010001101010101001101001111001001101010010010000111100101101111211121121112111212112221221111212212122111111222222121212211222212222211111111111111111111", "positions_angstrom": [[9.151, 4.759, 11.248], [7.196, 7.442, 13.046], [3.183, 8.366, 11.434], [7.567, 7.76, 15.497], [3.778, 8.047, 19.988], [1.683, 9.349, 5.819], [9.065, 7.177, 9.562], [3.358, 4.165, 8.415], [4.925, 0.256, 5.577], [7.536, 7.33, 10.352], [9.61, 0.079, 6.003], [5.833, 0.377, 8.043], [3.272, 1.941, 11.479], [0.012, 7.313, 8.695], [5.95, 8.423, 5.247], [5.747, 9.278, 8.313], [8.476, 2.021, 9.927], [1.971, 2.865, 11.718], [7.364, 8.308, 6.091], [4.491, 2.515, 14.16], [2.105, 6.207, 7.662], [10.364, 4.346, 12.25], [8.967, 1.576, 5.825], [9.378, 8.792, 10.177], [4.511, 8.769, 7.368], [5.264, 8.833, 9.812], [7.072, 8.589, 7.675], [4.584, 9.181, 5.774], [9.539, 0.884, 10.461], [3.026, 0.41, 11.94], [1.116, 0.447, 8.124], [4.504, 2.436, 12.466], [8.209, 4.13, 6.516], [3.106, 8.949, 5.096], [9.942, 6.301, 15.605], [2.058, 5.12, 13.186], [7.066, 1.841, 10.641], [2.362, 9.088, 13.879], [8.014, 2.541, 6.747], [8.266, 6.064, 8.416], [5.295, 10.167, 15.518], [0.682, 6.831, 7.291], [0.907, 7.991, 6.212], [0.73, 9.602, 11.897], [6.941, 6.648, 11.653], [1.533, 2.036, 8.109], [10.394, 9.974, 10.51], [8.243, 2.182, 8.319], [1.831, 5.088, 10.363], [2.145, 10.183, 7.131], [6.48, 2.259, 6.34], [2.334, 9.488, 12.291], [10.131, 0.107, 7.561], [10.202, 5.732, 6.635], [7.648, 5.142, 11.865], [7.892, 6.78, 5.922], [8.597, 5.654, 6.866], [3.987, 2.076, 7.149], [8.492, 9.428, 5.684], [9.712, 6.145, 10.686], [1.474, 4.408, 11.851], [3.771, 6.591, 9.49], [9.038, 3.523, 10.244], [5.31, 1.259, 6.781], [0.48, 10.253, 5.125], [3.589, 2.034, 9.852], [3.064, 2.584, 8.347], [1.198, 10.286, 9.573], [5.315, 6.72, 11.499], [2.675, 5.5, 8.982], [4.352, 7.65, 10.553], [6.359, 7.667, 14.431], [0.643, 9.219, 16.195], [3.815, 2.85, 19.956], [2.029, 9.374, 22.09], [2.26, 6.699, 15.475], [7.16, 9.7, 18.36], [5.416, 0.517, 18.404], [9.028, 9.374, 22.089], [5.599, 6.937, 19.56], [2.069, 6.935, 19.751], [3.779, 9.048, 23.903], [5.512, 8.492, 18.233], [2.948, 2.924, 14.497], [4.49, 5.987, 17.997], [2.025, 1.402, 21.889], [0.352, 4.172, 18.583], [0.281, 5.499, 20.267], [3.731, 5.451, 20.236], [5.528, 4.123, 22.089], [6.645, 10.231, 16.379], [9.029, 4.126, 22.092], [7.53, 4.28, 18.54], [2.228, 8.258, 17.935], [3.778, 1.356, 23.843], [0.277, 6.608, 23.854], [3.78, 10.487, 22.372], [5.563, 3.619, 18.18], [7.278, 6.606, 23.848], [2.029, 4.126, 22.087], [1.939, 5.51, 18.353], [8.986, 8.122, 17.878], [3.71, 0.293, 20.272], [5.567, 1.818, 19.851], [0.281, 3.796, 23.902], [6.787, 6.19, 17.866], [5.528, 7.902, 23.479], [0.277, 10.489, 22.373], [5.552, 5.113, 16.325], [7.277, 3.797, 23.904], [0.274, 0.237, 20.183], [0.277, 9.05, 23.902], [9.026, 1.403, 21.892], [7.295, 0.298, 20.163], [3.81, 9.576, 18.591], [7.337, 2.799, 19.958], [9.084, 0.187, 18.225], [9.078, 1.581, 19.748], [9.024, 6.976, 19.815], [9.028, 7.903, 23.479], [9.029, 6.654, 21.895], [3.78, 6.606, 23.851], [5.528, 2.651, 23.478], [5.526, 1.402, 21.892], [0.278, 1.356, 23.845], [2.027, 1.607, 19.796], [7.276, 9.048, 23.903], [3.906, 9.624, 16.322], [5.526, 6.65, 21.895], [9.27, 5.575, 18.297], [9.028, 2.651, 23.478], [2.027, 7.904, 23.483], [9.128, 3.023, 18.185], [7.328, 5.509, 20.216], [0.279, 5.241, 22.38], [5.529, 9.373, 22.087], [3.779, 5.24, 22.378], [7.279, 1.355, 23.849], [0.312, 9.53, 18.315], [7.279, 5.238, 22.377], [2.027, 6.654, 21.898], [2.028, 2.651, 23.475], [7.28, 10.489, 22.375], [3.778, 3.797, 23.902], [5.405, 6.466, 14.905], [1.994, 0.256, 18.289], [6.637, 10.453, 11.967], [7.35, 8.115, 19.875], [2.182, 4.601, 15.162], [10.229, 7.344, 13.336], [5.962, 3.903, 9.88], [5.516, 9.041, 14.333], [7.629, 4.677, 16.301], [2.081, 3.056, 18.281], [8.562, 6.62, 16.63], [3.598, 4.332, 18.591], [3.576, 4.409, 16.471], [4.895, 1.019, 14.701], [0.307, 8.065, 19.758], [0.301, 2.768, 20.051], [2.267, 8.504, 15.777], [5.543, 3.554, 14.819], [8.152, 2.759, 14.928], [0.791, 4.079, 16.116]]}, "structure_after_r2SCAN": {"cell_angstrom": [10.5, 10.5, 29.0], "elements": "Si O O O O Si Si O O O Si O Si O O Si Si O Si Si O O O O O O O Si O O Si O O O O O O O Si O Si Si O O Si O Si O O O O Si O O O O Si O O O Si O O Si O O Si O O Si Si Si O O O O Hf O O Hf Hf O O O O O Hf O O O O O Hf O O O Hf O O O O O O Hf O O Hf Hf Hf O O O O O Hf O O Hf Hf Hf O O Hf O O Hf O O O O Hf Hf O O Hf O Hf O Hf Hf O Hf Hf O O O Tl O Nb Tl Tl O O O Nb Nb O O O O Nb O Tl O", "tags": "11111010010010001101010101001101001111001001101010010010000111100101101111211121121112111212112221221111212212122111111222222121212211222212222211111111111111111111", "positions_angstrom": [[9.183, 4.769, 11.187], [7.381, 7.434, 12.911], [3.168, 8.392, 11.332], [7.76, 7.926, 15.326], [4.074, 8.164, 19.706], [1.683, 9.349, 5.819], [9.071, 7.196, 9.543], [3.358, 4.165, 8.415], [4.925, 0.256, 5.577], [7.537, 7.381, 10.27], [9.61, 0.079, 6.003], [5.833, 0.377, 8.043], [3.321, 1.986, 11.412], [0.012, 7.313, 8.695], [5.95, 8.423, 5.247], [5.747, 9.278, 8.313], [8.561, 2.084, 9.91], [1.972, 2.85, 11.644], [7.364, 8.308, 6.091], [4.65, 2.647, 13.962], [2.105, 6.207, 7.662], [10.37, 4.346, 12.222], [8.967, 1.576, 5.825], [9.429, 8.816, 10.206], [4.511, 8.769, 7.368], [5.277, 8.837, 9.805], [7.072, 8.589, 7.675], [4.584, 9.181, 5.774], [9.612, 0.924, 10.421], [3.15, 0.46, 11.883], [1.116, 0.447, 8.124], [4.573, 2.585, 12.281], [8.209, 4.13, 6.516], [3.106, 8.949, 5.096], [10.094, 6.322, 15.264], [2.125, 5.139, 13.062], [7.205, 1.951, 10.721], [2.559, 9.152, 13.762], [8.014, 2.541, 6.747], [8.266, 6.064, 8.416], [5.52, 10.308, 15.26], [0.682, 6.831, 7.291], [0.907, 7.991, 6.212], [0.805, 9.734, 11.899], [6.977, 6.648, 11.559], [1.533, 2.036, 8.109], [10.446, 10.008, 10.509], [8.243, 2.182, 8.319], [1.785, 5.091, 10.315], [2.145, 10.183, 7.131], [6.48, 2.259, 6.34], [2.423, 9.561, 12.204], [10.131, 0.107, 7.561], [10.202, 5.732, 6.635], [7.644, 5.118, 11.724], [7.892, 6.78, 5.922], [8.597, 5.654, 6.866], [3.987, 2.076, 7.149], [8.492, 9.428, 5.684], [9.715, 6.185, 10.687], [1.474, 4.39, 11.79], [3.791, 6.565, 9.495], [9.185, 3.573, 10.132], [5.31, 1.259, 6.781], [0.48, 10.253, 5.125], [3.624, 2.016, 9.798], [3.064, 2.584, 8.347], [1.24, 10.258, 9.551], [5.35, 6.764, 11.492], [2.675, 5.5, 8.982], [4.366, 7.652, 10.528], [6.558, 7.798, 14.267], [0.877, 9.268, 15.971], [4.096, 2.975, 19.701], [2.315, 9.506, 21.786], [2.454, 6.736, 15.284], [7.436, 9.819, 18.052], [5.69, 0.634, 18.111], [9.314, 9.506, 21.784], [5.891, 7.066, 19.272], [2.355, 7.048, 19.466], [4.065, 9.18, 23.598], [5.803, 8.605, 17.939], [3.11, 3.003, 14.364], [4.772, 6.099, 17.738], [2.311, 1.534, 21.584], [0.627, 4.275, 18.265], [0.554, 5.628, 19.961], [3.999, 5.575, 19.957], [5.814, 4.254, 21.784], [6.891, 10.393, 16.087], [9.315, 4.258, 21.787], [7.8, 4.383, 18.252], [2.536, 8.335, 17.676], [4.064, 1.487, 23.538], [0.563, 6.739, 23.549], [4.066, 10.619, 22.068], [5.825, 3.714, 17.899], [7.565, 6.738, 23.544], [2.316, 4.258, 21.782], [2.222, 5.613, 18.081], [9.275, 8.22, 17.596], [4.002, 0.426, 19.97], [5.845, 1.942, 19.551], [0.567, 3.928, 23.597], [7.064, 6.291, 17.568], [5.814, 8.034, 23.174], [0.563, 10.621, 22.068], [5.791, 5.202, 16.055], [7.563, 3.928, 23.599], [0.547, 0.362, 19.883], [0.564, 9.182, 23.597], [9.312, 1.534, 21.587], [7.571, 0.421, 19.85], [4.107, 9.693, 18.316], [7.616, 2.921, 19.679], [9.36, 0.302, 17.921], [9.349, 1.702, 19.446], [9.319, 7.086, 19.523], [9.314, 8.034, 23.175], [9.316, 6.785, 21.59], [4.066, 6.738, 23.546], [5.814, 2.782, 23.174], [5.812, 1.533, 21.588], [0.564, 1.488, 23.54], [2.304, 1.716, 19.494], [7.562, 9.179, 23.598], [4.169, 9.72, 16.071], [5.812, 6.781, 21.59], [9.539, 5.679, 17.998], [9.314, 2.783, 23.173], [2.313, 8.035, 23.178], [9.386, 3.122, 17.881], [7.608, 5.633, 19.913], [0.565, 5.373, 22.075], [5.815, 9.504, 21.782], [4.065, 5.372, 22.073], [7.565, 1.487, 23.545], [0.565, 9.647, 18.039], [7.565, 5.37, 22.072], [2.313, 6.785, 21.593], [2.314, 2.783, 23.17], [7.566, 10.621, 22.071], [4.064, 3.929, 23.598], [5.556, 6.646, 14.744], [2.273, 0.343, 18.003], [6.972, 10.317, 11.748], [7.646, 8.236, 19.571], [2.353, 4.69, 15.019], [10.44, 7.399, 13.105], [5.947, 3.856, 9.902], [5.76, 9.19, 14.065], [7.86, 4.758, 16.026], [2.377, 3.154, 18.006], [8.793, 6.724, 16.37], [3.877, 4.436, 18.34], [3.822, 4.516, 16.244], [5.092, 1.159, 14.473], [0.594, 8.184, 19.464], [0.571, 2.878, 19.737], [2.511, 8.546, 15.616], [5.715, 3.709, 14.54], [8.492, 2.809, 14.747], [0.967, 4.163, 15.996]]}, "run_times": ["melt and quench of 2 cells with the learned potential PET-MAD, 64 runs (164 atoms): 2,164 to 11,485 s each on 4 vCPUs (AMD EPYC, Intel Xeon).", "r²SCAN relaxation, 126 runs (164 atoms): 118 to 1,470 s each on 16 vCPUs (AMD EPYC, Intel Xeon).", "HSE06 single point, 4 runs (164 atoms): 446 to 1,003 s each on 16 vCPUs (AMD EPYC, Intel Xeon)."]}